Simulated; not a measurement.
{"formula": "Na3UO4", "space_group": "P2/c", "property": "relaxed structure and formation energy", "method": {"name": "r²SCAN+U (U = 1 eV on uranium)", "program": "dft", "known_error": "On oxides and halides of Ce and uranium in our tests, it missed measured formation enthalpies by 0.04 eV per atom on average."}, "notes": ["A learned potential took the relaxation's first steps, and DFT finished it. No distortion of lower symmetry was looked for, except any that an order of spins or orbitals brings, so the crystal may be unstable against one.", "The values with spin–orbit coupling rest on a further run, with no atom moved and the spins started along c. All the others leave it out.", "The hull is built from a list of measured and predicted phases of these elements, in the same method. Most of those were relaxed by a learned potential and then loosely by DFT, which in a few left the potential's cell as it was.", "The energies of the metals with a U, and of O₂, F₂ and Cl₂, each have a shift that is fitted to measured formation enthalpies.", "A label such as Na1 counts that element's sites, in the structure's order.", "The formation energy is relative to bcc Na, uranium's fitted energy and O₂'s fitted energy.", "The moments on uranium are the spins alone, without the orbital moment, which opposes the spin and is usually as large or larger. The real moments on uranium, and their order, may be quite different, or they may vanish.", "Uranium has no stable isotope, so this crystal is radioactive.", "The formation energy isn't corrected for spin–orbit coupling.", "In our tests on UO₂, CeO₂ and CeF₃, the gap in r²SCAN+U was about 1 to 3 eV too narrow (against the measured gaps in Chen and Kaltsoyannis, J. Phys. Chem. C 126, 11426, 2022; Lukens et al., Chemical Science, 2023; and Itoh et al., Journal of Luminescence, 2009).", "With spin–orbit coupling a gap in r²SCAN+U is usually too narrow, so it needn't be nearer the real one than the gap without.", "r²SCAN+U can choose the wrong magnetic order, or give one to a crystal that really has none."], "caution": "Some of these results are doubtful; see the notes after them.", "structure": {"cell": {"a": 5.836, "b": 6.75, "c": 5.906, "beta": 110.49}, "sites": [["Na", "2e", 0, 0.0957, 0.25], ["Na", "2e", 0, 0.6327, 0.25], ["Na", "2f", 0.5, 0.8771, 0.25], ["U", "2f", 0.5, 0.3605, 0.25], ["O", "4g", 0.2689, 0.15, 0.0332], ["O", "4g", 0.2924, 0.4026, 0.5049]], "relaxed_in": "r²SCAN+U (U = 1 eV on uranium)", "before_relaxation": {"source": "a calculated one from the Alexandria database", "space_group": "P2/c", "cell": {"a": 5.924, "b": 6.828, "c": 5.958, "beta": 110.53}, "sites": [["Na", "2e", 0, 0.0978, 0.25], ["Na", "2e", 0, 0.6314, 0.25], ["Na", "2f", 0.5, 0.8778, 0.25], ["U", "2f", 0.5, 0.3624, 0.25], ["O", "4g", 0.2696, 0.1531, 0.0356], ["O", "4g", 0.2959, 0.4034, 0.5039]]}}, "values": {"formation_energy_eV_per_atom": -2.641, "energy_above_hull_meV_per_atom": 6, "band_gap_eV": 2.37, "gap_is_direct": false, "least_direct_gap_eV": 2.39, "density_g_per_cm3": 5.65, "volume_Å3_per_atom": 13.62, "magnetic_order": "antiferromagnetic", "kind_of_order_is_decided_in_this_method": true, "net_moment_μB_per_formula_unit": 0.0, "band_gap_with_spin_orbit_eV": 2.15, "dimensions_of_bonding": 3, "is_polar": false, "nearest_neighbours_Å": {"U–O": 2.07, "Na–O": 2.36}, "neighbours": {"Na1": "6 O (2 at 2.38, 2 at 2.48 and 2 at 2.77 Å) [NaO₆ octahedron, uneven bonds, angles 77 to 97°]", "Na2": "6 O (2 at 2.36, 2 at 2.41 and 2 at 2.61 Å) [NaO₆ octahedron, uneven bonds, angles 79 to 103°]", "Na3": "6 O (2 at 2.38, 2 at 2.43 and 2 at 2.50 Å) [NaO₆ octahedron, angles 78 to 102°]", "U": "6 O (2 at 2.07, 2 at 2.21 and 2 at 2.26 Å) [UO₆ octahedron, angles 77 to 97°]", "O1": "1 U at 2.07 Å and 5 Na at 2.36 to 2.50 Å", "O2": "2 U at 2.21 and 2.26 Å and 4 Na at 2.41 to 2.77 Å"}, "shortest_distances_of_other_pairs_Å": {"Na–Na": 3.13, "Na–U": 3.26, "U–U": 3.5}, "lowest_mixture_of_other_formulas": [{"formula": "Na5UO5", "space_group": "C2/m", "share_of_atoms": 0.688, "formation_energy_eV_per_atom": -2.355, "structure_is_from": "Alexandria"}, {"formula": "NaUO3", "space_group": "Pnma", "share_of_atoms": 0.312, "formation_energy_eV_per_atom": -3.117, "structure_is_from": "the Materials Project"}], "energy_above_that_mixture_meV_per_atom": -48}, "measured": ["Measured on Na3UO4 (phase not stated): formation enthalpy -2025.1 kJ/mol (298 K)."], "notes_on_the_results": {"notes": ["Through its 6 O, Na1 shares edges with 10 Na and 2 U, and corners with 2 Na (Na–O–Na 165°) and 4 U. Through its 6 O, Na2 shares edges with 8 Na and 4 U, and corners with 4 Na (Na–O–Na 166 to 167°) and 2 U. Through its 6 O, Na3 shares edges with 8 Na and 4 U, and corners with 6 Na (Na–O–Na 165 to 167°). Through its 6 O, U shares edges with 10 Na and 2 U, and corners with 6 Na.", "The crystal lies 6 meV per atom above another structure of this formula, one built by analogy with a form of Na₃NpO₄, in space group Fmmm. That structure has a formation energy of −2.647 eV per atom and 13.3 Å³ per atom, and is listed with 16 atoms in its primitive cell. On its own mesh of k-points, that structure's gap is 2.3 eV in r²SCAN+U (a full calculation may find another magnetic order, and a gap that differs by about 1 eV).", "Occupations of the f shells' natural orbitals, out of 1 for each spin, with U = 1 eV on uranium: U, majority 0.99, 0.25 × 2, 0.16, 0.10, 0.08, 0.07 and minority 0.19 × 2, 0.13, 0.10, 0.08, 0.07, 0.01. These 5f orbitals are found without spin–orbit coupling, which would mix them, so the real states are combinations of them.", "The electrons with a U may settle in several states, and this is the lowest that a search found in this cell.", "The band gap is indirect, from the zone-boundary point k = (0, 0.5, 0.5) to the zone-boundary point k = (0.5, 0, 0). The least direct gap lies at Γ. Here k is in the reciprocal axes of the conventional cell."]}, "run_times": {"relaxation_and_ground_state": ["The learned potential PET-OMat, first guess at the structure, which DFT may not use (16 atoms): 11 s on 4 vCPUs (AMD EPYC).", "r²SCAN+U single point, 12 runs (16 atoms): from 21 s (48 k-points, light settings) to 53 s (48 k-points, spin-polarised, light settings) on 4 vCPUs (Intel Xeon), summing to 7.5 min.", "r²SCAN+U single point, 12 runs (spin-polarised): from 10 s (32 atoms, 24 k-points, light settings) to 91 s (16 atoms, 192 k-points) on 16 vCPUs, summing to 4.5 min.", "r²SCAN+U search for the lowest filling of the orbitals, 2 runs (16 atoms, 20 k-points, spin-polarised, light settings): 18 to 31 s each on 4 vCPUs (Intel Xeon).", "r²SCAN+U relaxation (16 atoms, 40 k-points, spin-polarised, 7 steps): 42 s on 16 vCPUs (AMD EPYC).", "r²SCAN+U single point with band energies, 2 runs (16 atoms, 192 k-points, spin-polarised): 53 s (bands at 102 k-points) and 99 s (bands at 29 k-points) on 16 vCPUs.", "r²SCAN+U single point with band energies (16 atoms, 36 k-points, bands at 14 k-points, spin-polarised): 57 s on 4 vCPUs (Intel Xeon).", "r²SCAN+U+SOC single point with band energies, 2 runs (16 atoms, 36 k-points): 2.9 min (bands at 14 k-points) and 8.2 min (with a search for the band edges over many further k-points) on 16 vCPUs.", "Together these used 5.7 vCPU-hours."]}}